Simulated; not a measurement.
{"formula": "GdNiIn", "space_group": "P-62m", "property": "magnetic moments under pressure", "method": {"name": "r²SCAN, from cells of slightly less and more volume with the shape and atoms relaxed, at 0 K", "program": "dft", "known_error": "In our tests of r²SCAN on three strongly magnetic metals, the net moment's fall with pressure was within 12% of the measured one in two of them, but three times too small in YFe₂, and in 29 crystals whose d ln m/d ln V was 1 or more, another meta-GGA found no magnetic order in half, and typically differed by a factor of two in the rest."}, "notes": ["The remaining notes are on the crystal's structure and ground state.", "r²SCAN can choose the wrong magnetic order in a metal."], "values": {"log_moment_slope_with_log_volume": 0.13, "hydrostatic_bulk_modulus_GPa": 89.4}, "structure": {"cell": {"a": 7.419, "c": 3.851}, "sites": [["Gd", "3f", 0.412, 0, 0], ["Ni", "1a", 0, 0, 0], ["Ni", "2d", "1/3", "2/3", 0.5], ["In", "3g", 0.7498, 0, 0.5]], "relaxed_in": "r²SCAN", "starting_structure": "a calculated one from the Open Quantum Materials Database"}, "ground_state": {"method": "r²SCAN", "program": "dft", "energy_above_hull_meV_per_atom": 0, "magnetic_order": "ferromagnetic"}, "notes_on_the_results": {"notes": ["With 2% less and more volume (steps of 0.02 in ln V), and the shape and atoms relaxed, in the same magnetic order, the pressure changes by +1.87 and −1.71 GPa, which is a bulk modulus of 89.4 GPa. Each 1% of volume changes a by 0.30% and c by 0.40%.", "The integral of the spin density's size, which is 2.59 μB per atom, changes by −0.26% when squeezed and by +0.26% when stretched, so d ln m/d ln V is 0.13. The net moment changes by −0.008 and +0.007 μB per formula unit."]}, "run_times": {"this_property": ["r²SCAN relaxation in a fixed cell, 7 runs (9 atoms, 637 k-points, spin-polarised): from 31 s to 50 s (both of those: 2 steps) on 16 vCPUs (AMD EPYC), summing to 4.7 min."]}}